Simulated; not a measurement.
{"material": "amorphous Y₂O₃", "defect": "Cl in place of O", "method": "These results are calculated by density functional theory, in the hybrid HSE06 unless a key names another functional. The film is modelled by 6 periodic cells, with no surface, which were chosen from 12 for a low energy and a wide gap. First the learned potential PET-MAD-S 1.6 quenched them from the melt at about 600 K/ps, with springs to keep hot anions from pairing. r²SCAN then aged each by keeping whichever of over 100 local disturbances lowered it, and r²SCAN+rVV10 relaxed it to zero stress. Plain r²SCAN then relaxed its atoms once more. Each site is a random O atom of a cell. The film only relaxes about the defect, and isn't melted or annealed with it, so an impurity that was there during growth may be bonded otherwise. Our plane-wave PAW DFT code relaxed each charge at fixed volume and spin, first in r²SCAN (500 eV) from distorted starts and from the neighbouring charges' structures, and then in HSE06 (450 eV) from the best of those, at the k-point (¼, ¼, ¼), with Γ too for the band edges. Spin–orbit coupling and zero-point motion are left out. Charged cells have Kumagai and Oba's correction, and vertical levels that of Gake et al., both in our own code, with the film's dielectric constants from perturbation theory in r²SCAN, at Γ in one to three of its cells.", "known_error": "In our tests, mostly on vacancies, H and main-group guests in oxides and nitrides, a site's thermodynamic level in HSE06 moved by 0.05 eV in VASP at the same structures (root mean square), by 0.2 in a cell four times as large, and by 0.2 with 60% more starts, which moved a mean of six sites by 0.1. Most hardly moved, and a few by 1 eV or more. Those starts moved HSE06's vertical levels by 0.4 eV, and formation energies in both HSE06 and r²SCAN by 0.2, apart from two sites in Si₃N₄. Where we compared them, HSE06's gaps of such cells lay from about 1.5 eV under measured ones (SiO₂ and AlN) to about 1 over (Nb₂O₅), so whether a level near an edge is in a real film's gap isn't settled.", "check_against_measurements": "In HSE06, eleven vertical levels in amorphous oxides were 0.9 eV from measured absorption, photoemission and detrapping energies (root mean square), which misses our bar of 0.6, though an absorption also has the attraction that these leave out. The error in a change was 1.2 eV, against 2.1 for predicting none. HSE06's thermodynamic levels in two silicate glasses failed against redox potentials in melts: under 80% of pairs were in order, and changes were worse than predicting none. A melt compensates each charge and these cells don't, and the errors follow the defect's charge, by about 1 eV for each unit.", "definitions": "A level is the Fermi level at which two relaxed charges are equal in energy, whatever barrier lies between them. A vertical level keeps the atoms of its first charge, and has no attraction between electron and hole. Each method's edges are its own highest filled and lowest empty levels of the same cell with nothing added. They can be tail states, and they and the film's own traps can lie on the miscoordinated atoms that a fast quench leaves. U is the level at which a charge gains an electron less that at which it loses one. It is given only at sites where every carrier is on or beside the defect, so its mean needn't be the difference of the mean levels. A carrier counts as spread if under about half of it lies in a sphere of 15 atoms' volume. So small a cell can't hold a shallow, hydrogen-like state. A state with no unpaired electron is spin-restricted. Each method has its own state of each charge, which is the lowest that it found, except that one with a spread carrier has to be 0.7 eV lower to count, and one with a carrier trapped elsewhere 0.5 eV. Charges that weren't tried can be lower, as the film itself can trap further carriers. A bond is any contact within 0.45 Å of the covalent radii's sum that no third atom bridges at over 80°. Formation energies have the Fermi level at the method's own valence edge, and exchange atoms with Cl₂ molecules and O₂ molecules. They leave out what the glass itself gained, where undoing the defect shows a gain. An atom's spin or share is that in its Voronoi cell.", "charges_tried": ["+1", "0", "−1"], "site": "1 of 6", "place_angstrom": [5.07, 10.52, 9.45], "bonds_of_the_O_that_was_there_in_r2scan": "Y at 2.20, Y at 2.24, Y at 2.29, Y at 2.43 Å", "the_host_cells_atoms_by_number_of_bonds_in_r2scan": {"O": {"3": 5, "4": 50, "5": 8}, "Y": {"5": 7, "6": 25, "7": 10}}, "structure_before_relaxing_made_from_the_r2scan_host": {"lattice_angstrom": [[11.447, -0.63, -0.244], [-0.638, 11.466, -0.022], [-0.244, -0.023, 11.673]], "positions_angstrom": {"O1": [-1.3, 8.05, 9.41], "O2": [4.0, 6.81, 1.07], "O3": [8.8, 2.86, 5.85], "O4": [5.78, 7.63, 10.73], "O5": [1.81, 8.59, 10.9], "O6": [0.43, 0.44, 5.36], "O7": [6.65, 5.48, 5.06], "O8": [8.83, 3.55, 8.6], "O9": [-0.7, 9.16, 1.56], "O10": [3.19, 5.46, 10.07], "O11": [2.24, 10.98, 5.9], "O12": [8.28, -0.29, 6.14], "O13": [6.26, 0.09, 3.66], "O14": [3.52, 0.38, 0.17], "O15": [0.03, 3.44, 5.48], "O16": [-0.06, -0.43, 8.0], "O17": [3.64, 8.21, 5.31], "O18": [1.57, 3.21, 3.0], "O19": [1.84, 8.87, 2.62], "O20": [0.8, 0.23, 2.47], "O21": [4.72, 2.77, 2.0], "O22": [3.01, 5.08, 6.77], "O23": [7.94, 8.95, 0.89], "O24": [8.37, 0.71, 9.54], "O25": [5.53, 4.9, 7.53], "O26": [2.99, 2.26, 8.83], "O27": [9.39, 0.52, 3.33], "O28": [6.64, 1.1, 11.92], "O29": [5.51, 8.12, 3.34], "O30": [0.7, 2.22, -0.08], "O31": [1.08, 6.11, 1.84], "O32": [-0.35, 8.97, 4.67], "O33": [5.81, 2.56, 5.43], "O34": [0.27, 5.18, 10.81], "O35": [4.89, 10.85, 6.35], "O36": [9.27, 5.97, 3.02], "O37": [9.59, -0.06, 0.45], "O38": [6.35, 5.49, 1.85], "O39": [11.61, 1.63, 8.48], "O40": [9.11, 3.28, -0.02], "O41": [0.09, 5.55, 8.01], "O42": [2.23, 10.83, 8.69], "O43": [5.15, 9.82, 0.6], "O44": [5.81, 1.82, 8.56], "O45": [5.98, 4.23, 10.79], "O46": [6.59, 8.0, 6.32], "O47": [10.36, 3.0, 2.43], "O48": [-0.21, 10.53, -0.76], "O49": [1.36, 8.22, 7.58], "O50": [3.91, 5.42, 4.12], "O51": [2.92, 2.34, 5.83], "O52": [8.22, 9.22, 4.02], "O53": [7.69, 6.01, 8.68], "O54": [8.14, 9.51, 9.65], "O55": [3.49, 0.3, 3.05], "O56": [7.76, 3.11, 3.06], "O57": [9.33, 6.18, -0.13], "O58": [0.42, 6.11, 4.71], "O59": [4.09, 7.62, 8.34], "O60": [9.28, 5.51, 5.91], "O61": [2.62, 3.92, 0.46], "O62": [9.37, 8.07, 6.42], "Y63": [1.16, 10.48, 4.11], "Y64": [1.22, 10.2, 0.86], "Y65": [7.77, 1.39, 4.68], "Y66": [0.34, 4.14, 1.16], "Y67": [1.62, 0.89, 7.28], "Y68": [4.86, 6.48, 6.02], "Y69": [3.28, 9.46, 7.07], "Y70": [6.36, 11.52, 7.91], "Y71": [11.13, 6.74, 6.16], "Y72": [5.57, 5.92, 9.46], "Y73": [9.8, 5.29, 9.64], "Y74": [4.41, 0.82, 4.96], "Y75": [7.59, 4.46, 6.9], "Y76": [2.62, 1.95, 1.62], "Y77": [8.35, 4.93, 1.28], "Y78": [1.99, 4.41, 4.89], "Y79": [5.32, 0.27, 1.66], "Y80": [4.69, 4.58, 0.61], "Y81": [-2.12, 10.66, 2.46], "Y82": [8.75, 1.7, 1.48], "Y83": [0.02, 1.93, 3.84], "Y84": [0.39, 9.52, 9.13], "Y85": [10.55, 3.02, 7.24], "Y86": [8.13, 7.09, 4.72], "Y87": [9.85, 4.14, 4.25], "Y88": [2.1, 6.53, 0.02], "Y89": [10.53, 0.22, 10.05], "Y90": [3.43, 7.42, 3.22], "Y91": [7.4, 2.61, 10.11], "Y92": [9.57, 10.1, 5.76], "Y93": [6.12, 7.79, 1.3], "Y94": [7.08, 10.56, -0.57], "Y95": [2.21, 6.3, 8.28], "Y96": [4.32, 3.16, 7.29], "Y97": [4.16, 0.7, 9.82], "Y98": [1.54, 3.42, 10.1], "Y99": [4.05, 8.82, 10.4], "Y100": [8.08, 8.0, 8.1], "Y101": [6.09, 9.63, 4.83], "Y102": [5.78, 4.07, 3.63], "Y103": [9.33, 8.27, 11.15], "Y104": [-0.12, 7.55, 2.96], "Cl105": [5.07, 10.52, 9.45]}}, "gap_in_hse06_ev": 5.4, "gap_in_r2scan_ev": 4.39, "levels": [{"charges": "+1/0", "above_valence_edge_in_hse06_ev": 4.33, "below_conduction_edge_in_hse06_ev": 1.07, "above_valence_edge_in_r2scan_ev": 3.54, "notes_on_hse06": ["Here a carrier lies mainly on the film's atoms beyond the defect's first neighbours at charge 0, in a trap that the film has anyway or that the defect made."]}, {"charges": "0/−1", "above_valence_edge_in_hse06_ev": 4.33, "below_conduction_edge_in_hse06_ev": 1.08, "above_valence_edge_in_r2scan_ev": 3.61, "notes_on_hse06": ["Here a carrier lies mainly on the film's atoms beyond the defect's first neighbours at charge 0 and −1, in a trap that the film has anyway or that the defect made."]}, {"charges": "+1/−1", "above_valence_edge_in_hse06_ev": 4.33, "below_conduction_edge_in_hse06_ev": 1.08, "above_valence_edge_in_r2scan_ev": 3.57, "notes_on_hse06": ["Here a carrier lies mainly on the film's atoms beyond the defect's first neighbours at charge −1, in a trap that the film has anyway or that the defect made."]}], "states_in_hse06": [{"charge": "+1", "unpaired_electrons": 0, "lowest_of_the_charges_tried_at_fermi_levels": "below 4.33 eV", "formation_energy_in_hse06_ev": -0.26, "formation_energy_in_r2scan_ev": 0.46, "correction_included_in_hse06_ev": 0.14, "bonds_of_the_added_Cl": "Y at 2.71, Y at 2.72, Y at 2.78, Y at 2.81, Y at 2.84 Å", "unpaired_electrons_tried_in_either_method": [0], "starts": {"HSE06": 1, "r²SCAN": 11}, "largest_force_ev_per_angstrom": 0.02, "relaxed_positions_of_atoms_that_moved_over_0.15_angstrom": {"O2": [3.94, 6.99, 1.06], "O3": [8.38, 2.3, 6.45], "O4": [5.85, 7.47, 10.86], "O8": [8.76, 3.61, 8.72], "O10": [3.29, 5.83, 10.24], "O12": [8.36, -0.47, 6.01], "O15": [-0.15, 3.4, 5.46], "O21": [4.72, 2.97, 2.01], "O29": [5.42, 8.37, 3.28], "O31": [0.88, 6.04, 1.87], "O35": [4.97, 11.0, 6.32], "O44": [5.72, 1.9, 8.67], "O45": [6.05, 4.29, 10.92], "O52": [8.26, 9.07, 3.96], "O56": [7.84, 3.16, 3.2], "O60": [9.32, 5.15, 5.92], "O62": [9.36, 7.87, 6.39], "Y70": [6.61, 12.07, 7.56], "Y71": [11.14, 6.6, 6.23], "Y76": [2.76, 2.06, 1.64], "Y79": [5.33, 0.12, 1.62], "Y80": [4.65, 4.76, 0.61], "Y87": [9.96, 4.18, 4.08], "Y88": [1.94, 6.53, 0.12], "Y92": [9.65, 9.93, 5.69], "Y97": [4.03, 0.78, 9.81], "Y98": [1.37, 3.4, 10.05], "Y99": [3.95, 8.35, 10.65], "Cl105": [5.16, 10.22, 9.1]}}, {"charge": "0", "unpaired_electrons": 1, "carriers": "some trapped elsewhere in the film", "formation_energy_in_hse06_ev": 4.07, "formation_energy_in_r2scan_ev": 3.99, "bonds_of_the_added_Cl": "Y at 2.68, Y at 2.73, Y at 2.76, Y at 2.84, Y at 2.84 Å", "shortest_new_or_shortened_unbridged_contacts_between_the_films_cations": ["Y80–Y97 at 4.24 Å"], "atoms_with_most_spin": [{"atom": "Y97", "spin": 0.28, "from_the_added_atom_angstrom": 2.8, "bonds": "O at 2.19, O at 2.21, O at 2.21, O at 2.28, Cl at 2.84, Y at 4.24 Å"}, {"atom": "Y98", "spin": 0.2, "from_the_added_atom_angstrom": 6.2, "bonds": "O at 2.18, O at 2.28, O at 2.31, O at 2.33, O at 2.35, O at 2.64 Å"}, {"atom": "Y80", "spin": 0.11, "from_the_added_atom_angstrom": 6.4, "bonds": "O at 2.15, O at 2.20, O at 2.22, O at 2.30, O at 2.54, O at 2.78, Y at 4.24 Å"}], "other_minima": [{"uncorrected_energy_over_this_in_hse06_ev": 0.15, "unpaired_electrons": 1}, {"uncorrected_energy_over_this_in_hse06_ev": 0.55, "unpaired_electrons": 1}], "unpaired_electrons_tried_in_either_method": [1], "starts": {"HSE06": 3, "r²SCAN": 20}, "largest_force_ev_per_angstrom": 0.045, "relaxed_positions_of_atoms_that_moved_over_0.15_angstrom": {"O2": [3.91, 7.12, 0.98], "O3": [9.02, 2.9, 5.73], "O5": [1.63, 8.5, 10.99], "O11": [2.33, 11.23, 5.96], "O14": [3.53, 0.15, 0.23], "O15": [0.27, 3.45, 5.52], "O17": [3.76, 8.42, 5.26], "O21": [4.67, 2.8, 1.82], "O26": [2.81, 2.28, 8.5], "O29": [5.71, 8.12, 3.34], "O31": [0.7, 6.1, 1.76], "O32": [-0.25, 9.07, 4.77], "O33": [6.31, 2.14, 6.11], "O34": [0.15, 5.09, 10.74], "O42": [2.09, 10.89, 8.73], "O43": [5.26, 9.84, 0.75], "O44": [5.61, 1.86, 8.83], "O50": [3.87, 5.68, 4.0], "O51": [3.9, 2.94, 5.05], "O56": [7.51, 3.01, 2.99], "O57": [9.09, 6.14, -0.19], "O59": [4.13, 7.44, 8.05], "O61": [2.47, 4.18, 0.56], "Y65": [7.9, 1.45, 4.61], "Y66": [0.17, 4.07, 1.11], "Y67": [1.46, 0.78, 7.42], "Y70": [6.35, 12.01, 7.58], "Y74": [4.59, 0.83, 4.95], "Y78": [2.13, 4.49, 4.73], "Y80": [4.64, 4.51, 0.4], "Y87": [10.07, 4.26, 4.27], "Y88": [1.94, 6.39, 0.09], "Y90": [3.57, 7.67, 3.2], "Y93": [6.28, 7.7, 1.32], "Y97": [3.9, 0.91, 9.86], "Y99": [3.84, 8.68, 11.06], "Y102": [5.56, 4.11, 3.55], "Cl105": [5.02, 10.23, 9.22]}}, {"charge": "−1", "unpaired_electrons": 0, "carriers": "some trapped elsewhere in the film", "lowest_of_the_charges_tried_at_fermi_levels": "above 4.33 eV", "formation_energy_in_hse06_ev": 8.4, "formation_energy_in_r2scan_ev": 7.6, "correction_included_in_hse06_ev": 0.03, "bonds_of_the_added_Cl": "Y at 2.71, Y at 2.72, Y at 2.73, Y at 2.86, Y at 2.87 Å", "shortest_new_or_shortened_unbridged_contacts_between_the_films_cations": ["Y80–Y97 at 3.83 Å"], "trapped_pairs": [{"what": "a pair of electrons", "mainly_on": [{"atom": "Y97", "share": 0.24, "from_the_added_atom_angstrom": 2.9, "bonds": "O at 2.18, O at 2.23, O at 2.24, O at 2.35, Cl at 2.86, Y at 3.83 Å"}, {"atom": "Y80", "share": 0.2, "from_the_added_atom_angstrom": 6.1, "bonds": "O at 2.18, O at 2.19, O at 2.26, O at 2.46, O at 2.48, Y at 3.83 Å"}, {"atom": "Y98", "share": 0.11, "from_the_added_atom_angstrom": 6.2, "bonds": "O at 2.16, O at 2.26, O at 2.27, O at 2.33, O at 2.43, O at 2.65 Å"}, {"atom": "Y76", "share": 0.1, "from_the_added_atom_angstrom": 6.4, "bonds": "O at 2.09, O at 2.25, O at 2.31, O at 2.32, O at 2.36, O at 2.84 Å"}]}], "other_minima": [{"uncorrected_energy_over_this_in_hse06_ev": 0.79, "unpaired_electrons": 2}], "unpaired_electrons_tried_in_either_method": [0, 2], "starts": {"HSE06": 2, "r²SCAN": 30}, "largest_force_ev_per_angstrom": 0.024, "relaxed_positions_of_atoms_that_moved_over_0.15_angstrom": {"O2": [3.85, 7.47, 1.03], "O4": [5.64, 7.7, 10.75], "O5": [1.87, 7.94, 10.33], "O10": [3.42, 5.19, 10.07], "O14": [3.71, -0.57, 0.01], "O17": [3.81, 8.41, 5.25], "O20": [0.7, 0.19, 2.6], "O24": [8.33, 0.65, 9.34], "O26": [2.84, 2.15, 8.61], "O29": [5.7, 8.01, 3.37], "O30": [0.88, 2.15, 0.09], "O31": [0.84, 6.13, 1.69], "O33": [6.07, 2.16, 5.96], "O34": [0.34, 5.02, 10.68], "O38": [6.16, 5.44, 1.68], "O43": [5.48, 9.89, 0.78], "O44": [5.66, 1.89, 8.83], "O45": [6.39, 4.36, 10.84], "O48": [-0.07, 10.43, -0.74], "O50": [3.84, 5.58, 4.1], "O51": [3.2, 2.54, 5.53], "O54": [8.37, 9.51, 9.75], "O55": [3.41, 0.26, 2.9], "O59": [4.1, 7.42, 8.07], "O61": [2.63, 4.14, 0.65], "Y64": [1.12, 10.37, 1.1], "Y67": [1.54, 0.77, 7.36], "Y70": [6.28, 12.06, 7.51], "Y77": [8.24, 4.9, 1.1], "Y80": [4.77, 4.0, 0.25], "Y84": [0.47, 9.39, 9.15], "Y88": [2.22, 6.25, 0.08], "Y89": [10.48, -0.03, 9.82], "Y90": [3.52, 7.6, 3.25], "Y94": [7.23, 10.52, -0.52], "Y95": [2.2, 6.36, 8.43], "Y97": [4.0, 0.79, 9.86], "Y98": [1.64, 3.23, 10.19], "Y99": [3.77, 8.88, 11.04], "Y102": [5.68, 4.3, 3.43], "Y103": [9.46, 8.19, 11.17], "Cl105": [5.18, 10.17, 9.13]}}]}